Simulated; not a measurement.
{"subject": "A step of wet etching: the B–O bond of B(OH)₂–OSi(OH)₃, attacked in water by H₃O⁺ (hydrolysis), with 3 further water molecules", "context": "The cluster is a free molecule that stands for one site of borosilicate glass, with no lattice to hold it. The etchant is met in acid baths. Clusters and etchants are crossed systematically, so this needn't be a workable etch, and one step's rate isn't a film's etch rate.", "cluster_smiles": "O[Si](O)(O)[O:2][B:1](O)O", "etchant_smiles": "[OH3+:3]", "numbered_atoms": "1 is the centre, 2 leaves it, and 3 or an atom like it attacks. Protons on N, O, S and halogens are free to move, so the names are of the starting forms.", "total_charge": 1, "method": {"search": "A learned potential (OrbMol-v2), with a correction for the solvent that we fitted to DFT, searched at random for the complexes, intermediates and saddles, with protons passing directly or by way of the other molecules. It kept only paths on which the named etchant breaks the named bond, though a water may bind the centre too, and which leave the cluster's other bonds whole. So an attack by another of the molecules, on another bond or on a capping group may be faster. Most of that search ran on a quicker network that we taught to copy the potential, which then refined the lowest. All structures are closed shells, so no path by way of radicals, or of the solid's own electrons and holes, was searched.", "structures_and_vibrations": "B3LYP-D4 in PySCF, in a C-PCM continuum of water with SMD's radii (but at least 2 Å for metals), then converged the lowest candidates, followed each saddle downhill to both its ends by relaxations in short steps, and gave the vibrations, by differences of its forces. Its basis is def2-SVP on H to F, and def2-TZVP on heavier atoms without the main groups' f functions, with diffuse functions on N, chalcogens and halogens. Every structure, vibration and energy here is from DFT or beyond. ", "energies": "Final energies are single points by PySCF, in the def2-TZVPD basis with density fitting, in SMD's continuum of water at 25 °C, with SMD18's radii for Br and I and at least 2 Å for each metal. Elements past Kr have def2's scalar-relativistic core potentials, and there is no other relativity, no spin–orbit coupling and no counterpoise correction. The second continuum is C-PCM, with 1.2 times the van der Waals radii (1.32 Å for H, and at least 2.4 Å for metals) and no surface tensions. The values in a vacuum are on the same structures. There most ions with two or more negative charges don't bind their last electrons, which only the basis holds in. CCSD(T) is a composite estimate of its basis limit in a vacuum, with ωB97M-V's solvation energy added: Hartree–Fock in quadruple zeta, MP2's correlation extrapolated from triple and quadruple zeta (both by PySCF), and Psi4's DLPNO-CCSD(T) less its local MP2 in triple zeta, with its normal cut-offs, but for a tight one on pairs and looser ones on triples. The bases are jun-cc-pV(n+d)Z for H, B to F and Al to Cl, cc-pwCVnZ for the d block, and aug-cc-pwCVnZ less its highest diffuse shell for the heavier p block, with core potentials from Cu on. The d block's outer cores and the heavier p block's d shells are correlated, and other cores are frozen. On 14 small reactions of ours, the local approximation was 0.014 eV (0.6% of their mean size) from canonical CCSD(T) on average, and at most 0.04 eV (3%), and bound every complex a little too weakly.", "charges_and_bond_orders": "Charges, Wiberg's bond orders (both in intrinsic atomic orbitals) and frontier levels are ωB97M-V's in SMD. Atoms are numbered by their lines in that point's own structure, and angles are in degrees.", "free_energies": "A free energy adds to each method's energy the zero-point and thermal terms of a rigid rotor and harmonic oscillator, with Grimme's free-rotor entropy for soft modes, at 1 mol/L. Each state is the lowest arrangement that was found for it, with no symmetry number or entropy of conformers, so values are for one bond. Changes of conformer and of hydrogen bonds, the moves of protons away from an intermediate's centre or within the reactants' and products' complexes, and a metal's uptake of water are all taken to be fast.", "barriers_and_rates": "The barrier is the largest rise in free energy along the path, from the separate reactants, their complex, or any intermediate that is reached before that rise's top. B3LYP-D4, with estimated thermal terms, judges which minima off the path are so reached. But where such a minimum seemed deep enough to raise the barrier, and its way in lay within about 30 kJ/mol of that top, ωB97M-V at 25 °C settles it for all methods. Every method's barrier is along the path that is lowest by ωB97M-V, which needn't be its own lowest. Rates are Eyring's, with no tunnelling or recrossing. The continuum is that of pure water at 25 °C at every temperature, which is a rough stand-in for a hot or concentrated bath, and its own entropy is counted in the energy. Bringing molecules together costs a gas's entropy here, so a barrier from the separate reactants probably grows too fast with temperature, by roughly 15 kJ/mol in 100 K, and these rates give no reliable activation energy."}, "known_errors": "These calculations missed their check against measurements, in every method. On 31 measured rates of molecules in water, ωB97M-V's barriers are 13 kJ/mol (17%) off on average, which is over a hundredfold in rate. It orders 49 of 53 clearly different pairs of molecules' rates rightly, but its differences are about as far off as the measured ones are large. Against 19 etch rates of Si, Ge and their compounds, each taken as one site's barrier, it's 27 kJ/mol (30%) off, and orders only 16 of 21 clear pairs rightly, so it doesn't predict selectivities. Its 22 activation energies are 30 kJ/mol (51%) too low on average. No molecule tested an oxidation, fluoride's attack on Si, or any bond of Si or Ge but Si–O, and nothing tested HfO₂, ZrO₂, a low-k film or any III–V compound but AlN. For four reactions of fluoroborates, ωB97M-V's barriers are 16 kJ/mol (17%) off on average. H₃O⁺ has to stay beside the bond, and one of its own few waters attacks, so its barrier is probably higher than in a bath. Water's own path also runs in such a bath, so a barrier above water's doesn't mean that this etchant slows the step. In our own tests, three new searches in place of the one, with an earlier and less thorough way of following them up, moved 102 barriers by 4 kJ/mol (6%) on average, 13 of them by over 10, and by at most 26. Converging and vibrating the structures again in a triple-zeta basis on every atom moved 21 smaller cases' barriers by 1.2 kJ/mol (1.4%) on average, and by at most 4. The forces leave out the grid's response. Adding it, on a finer grid, moved 34 structures' free energies by 0.3 kJ/mol on average (0.4% of a typical barrier), and by at most 3.", "separate_reactants": {"about": "The zero of every level is the cluster alone at 1 mol/L, and the etchant together with its waters at 1 mol/L, each in the continuum.", "cluster": {"centre": "B2", "centre's_charge": 0.99, "centre's_neighbours": [{"atoms": "B2–O4", "group": "O(Si), which leaves", "length_ang": 1.375, "bond_order": 0.94, "charge": -0.89, "hydrogen_bonds_accepted": 0}, {"atoms": "B2–O1", "group": "OH", "length_ang": 1.367, "bond_order": 1.01, "charge": -0.75, "hydrogen_bonds_accepted": 0, "angle_from_the_leaving_atom": 121}, {"atoms": "B2–O3", "group": "OH", "length_ang": 1.369, "bond_order": 1.0, "charge": -0.75, "hydrogen_bonds_accepted": 0, "angle_from_the_leaving_atom": 119}], "highest_filled_eV": -11.565, "lowest_empty_eV": 0.49}, "etchant_with_its_waters": {"molecules": "H₃O⁺ + 3 H₂O", "highest_filled_eV": -12.24, "imaginary_modes_counted_as_real_per_cm": ["30i"]}}, "mechanism": "associative: the centre takes a new group, and the bond breaks afterwards", "lowest_path_found": [{"point": "the reactants' complex", "molecules": "BSiH₅O₆ + H₃O⁺ + 3 H₂O", "energy_without_thermal_terms_by_ωB97M-V_kJ_per_mol": -42.1, "centre": "B6", "centre's_charge": 0.98, "centre's_neighbours": [{"atoms": "B6–O5", "group": "O(Si), which leaves", "length_ang": 1.363, "bond_order": 0.97, "charge": -0.85, "hydrogen_bonds_accepted": 0}, {"atoms": "B6–O7", "group": "OH", "length_ang": 1.374, "bond_order": 0.99, "charge": -0.71, "hydrogen_bonds_accepted": 1, "angle_from_the_leaving_atom": 116}, {"atoms": "B6–O8", "group": "OH", "length_ang": 1.373, "bond_order": 1.0, "charge": -0.72, "hydrogen_bonds_accepted": 1, "angle_from_the_leaving_atom": 120}]}, {"point": "saddle 1", "what": "Between the two ends of its descents, B6–O12 forms.", "unstable_mode_per_cm": "230i", "that_mode_mostly_changes": ["B6–O12"], "free_energy_at_25_C_kJ_per_mol": {"ωB97M-V": 59.0, "PBE0-D3(BJ)": 55.5, "r²SCAN-D4": 52.5, "LC-ωPBE-D3(BJ)": 62.8, "CCSD(T)": 65.0, "ωB97M-V in C-PCM": 59.1}, "energy_without_thermal_terms_by_ωB97M-V_kJ_per_mol": -18.1, "centre": "B6", "centre's_charge": 0.94, "centre's_neighbours": [{"atoms": "B6–O5", "group": "O(Si), which leaves", "length_ang": 1.392, "bond_order": 0.89, "charge": -0.87, "hydrogen_bonds_accepted": 0}, {"atoms": "B6–O7", "group": "OH", "length_ang": 1.387, "bond_order": 0.97, "charge": -0.76, "hydrogen_bonds_accepted": 0, "angle_from_the_leaving_atom": 120}, {"atoms": "B6–O8", "group": "OH", "length_ang": 1.41, "bond_order": 0.88, "charge": -0.71, "hydrogen_bonds_accepted": 1, "angle_from_the_leaving_atom": 117}, {"atoms": "B6–O12", "group": "OH₂", "length_ang": 2.009, "bond_order": 0.27, "charge": -0.69, "hydrogen_bonds_accepted": 0, "angle_from_the_leaving_atom": 97}]}, {"point": "intermediate 1", "what": "an adduct", "molecules": "BSiH₇O₇ + H₃O⁺ + 2 H₂O", "free_energy_at_25_C_kJ_per_mol": {"ωB97M-V": 54.3, "PBE0-D3(BJ)": 48.9, "r²SCAN-D4": 46.9, "LC-ωPBE-D3(BJ)": 53.8, "CCSD(T)": 60.3, "ωB97M-V in C-PCM": 58.7}, "energy_without_thermal_terms_by_ωB97M-V_kJ_per_mol": -25.2, "centre": "B6", "centre's_charge": 0.93, "centre's_neighbours": [{"atoms": "B6–O5", "group": "O(Si), which leaves", "length_ang": 1.428, "bond_order": 0.82, "charge": -0.89, "hydrogen_bonds_accepted": 0}, {"atoms": "B6–O7", "group": "OH", "length_ang": 1.419, "bond_order": 0.9, "charge": -0.79, "hydrogen_bonds_accepted": 0, "angle_from_the_leaving_atom": 116}, {"atoms": "B6–O8", "group": "OH", "length_ang": 1.451, "bond_order": 0.79, "charge": -0.73, "hydrogen_bonds_accepted": 1, "angle_from_the_leaving_atom": 113}, {"atoms": "B6–O12", "group": "OH₂", "length_ang": 1.646, "bond_order": 0.5, "charge": -0.61, "hydrogen_bonds_accepted": 0, "angle_from_the_leaving_atom": 102}]}, {"point": "saddle 2", "what": "Between the two ends of its descents, H18 moves from O9 to O5.", "unstable_mode_per_cm": "368i", "that_mode_mostly_changes": ["O9–H18", "O5–H18"], "free_energy_at_25_C_kJ_per_mol": {"ωB97M-V": 61.5, "PBE0-D3(BJ)": 59.2, "r²SCAN-D4": 55.8, "LC-ωPBE-D3(BJ)": 60.5, "CCSD(T)": 67.4, "ωB97M-V in C-PCM": 66.7}, "energy_without_thermal_terms_by_ωB97M-V_kJ_per_mol": -6.0, "note": "By ωB97M-V, with the thermal terms, it lies under a neighbouring minimum, and so is no barrier from that side.", "centre": "B6", "centre's_charge": 0.91, "centre's_neighbours": [{"atoms": "B6–O5", "group": "OH(Si), which leaves", "length_ang": 1.54, "bond_order": 0.62, "charge": -0.8, "hydrogen_bonds_accepted": 0}, {"atoms": "B6–O7", "group": "OH", "length_ang": 1.418, "bond_order": 0.9, "charge": -0.79, "hydrogen_bonds_accepted": 0, "angle_from_the_leaving_atom": 111}, {"atoms": "B6–O8", "group": "OH", "length_ang": 1.425, "bond_order": 0.88, "charge": -0.78, "hydrogen_bonds_accepted": 0, "angle_from_the_leaving_atom": 105}, {"atoms": "B6–O11", "group": "OH₂", "length_ang": 1.542, "bond_order": 0.61, "charge": -0.59, "hydrogen_bonds_accepted": 0, "angle_from_the_leaving_atom": 106}], "other_changing_bonds": [{"atoms": "O5–H18", "length_ang": 1.154, "bond_order": 0.46}, {"atoms": "O9–H18", "length_ang": 1.269, "bond_order": 0.36}]}, {"point": "intermediate 2", "what": "an adduct", "molecules": "BSiH₈O₇⁺ + 3 H₂O", "free_energy_at_25_C_kJ_per_mol": {"ωB97M-V": 62.8, "PBE0-D3(BJ)": 60.9, "r²SCAN-D4": 57.9, "LC-ωPBE-D3(BJ)": 62.2, "CCSD(T)": 68.0, "ωB97M-V in C-PCM": 66.4}, "energy_without_thermal_terms_by_ωB97M-V_kJ_per_mol": -6.7, "centre": "B6", "centre's_charge": 0.92, "centre's_neighbours": [{"atoms": "B6–O5", "group": "OH(Si), which leaves", "length_ang": 1.55, "bond_order": 0.6, "charge": -0.78, "hydrogen_bonds_accepted": 0}, {"atoms": "B6–O7", "group": "OH", "length_ang": 1.416, "bond_order": 0.91, "charge": -0.79, "hydrogen_bonds_accepted": 0, "angle_from_the_leaving_atom": 111}, {"atoms": "B6–O8", "group": "OH", "length_ang": 1.424, "bond_order": 0.88, "charge": -0.77, "hydrogen_bonds_accepted": 0, "angle_from_the_leaving_atom": 104}, {"atoms": "B6–O12", "group": "OH₂", "length_ang": 1.536, "bond_order": 0.62, "charge": -0.59, "hydrogen_bonds_accepted": 0, "angle_from_the_leaving_atom": 106}]}, {"point": "saddle 3", "what": "Between the two ends of its descents, B6–O5 breaks and H23 moves from O8 to O10.", "unstable_mode_per_cm": "192i", "that_mode_mostly_changes": ["O5–B6"], "free_energy_at_25_C_kJ_per_mol": {"ωB97M-V": 75.5, "PBE0-D3(BJ)": 73.6, "r²SCAN-D4": 69.9, "LC-ωPBE-D3(BJ)": 78.1, "CCSD(T)": 83.1, "ωB97M-V in C-PCM": 77.6}, "energy_without_thermal_terms_by_ωB97M-V_kJ_per_mol": 4.6, "centre": "B6", "centre's_charge": 0.95, "centre's_neighbours": [{"atoms": "B6–O5", "group": "OH(Si), which leaves", "length_ang": 1.924, "bond_order": 0.3, "charge": -0.83, "hydrogen_bonds_accepted": 0}, {"atoms": "B6–O7", "group": "OH", "length_ang": 1.378, "bond_order": 0.98, "charge": -0.75, "hydrogen_bonds_accepted": 0, "angle_from_the_leaving_atom": 102}, {"atoms": "B6–O8", "group": "OH₂", "length_ang": 1.453, "bond_order": 0.74, "charge": -0.6, "hydrogen_bonds_accepted": 0, "angle_from_the_leaving_atom": 99}, {"atoms": "B6–O11", "group": "OH", "length_ang": 1.389, "bond_order": 0.95, "charge": -0.74, "hydrogen_bonds_accepted": 1, "angle_from_the_leaving_atom": 101}], "other_changing_bonds": [{"atoms": "O8–H23", "length_ang": 1.06, "bond_order": 0.58}, {"atoms": "O10–H23", "length_ang": 1.438, "bond_order": 0.24}]}, {"point": "the products' complex", "molecules": "SiH₄O₄ + BH₃O₃ + H₃O⁺ + 2 H₂O", "energy_without_thermal_terms_by_ωB97M-V_kJ_per_mol": -39.1, "centre": "B6", "centre's_charge": 0.99, "centre's_neighbours": [{"atoms": "B6–O5", "group": "OH(Si), which leaves", "length_ang": 3.49, "bond_order": 0, "charge": -0.89, "hydrogen_bonds_accepted": 1}, {"atoms": "B6–O7", "group": "OH", "length_ang": 1.365, "bond_order": 1.02, "charge": -0.74, "hydrogen_bonds_accepted": 0}, {"atoms": "B6–O8", "group": "OH", "length_ang": 1.37, "bond_order": 0.99, "charge": -0.74, "hydrogen_bonds_accepted": 1}, {"atoms": "B6–O12", "group": "OH", "length_ang": 1.381, "bond_order": 0.95, "charge": -0.72, "hydrogen_bonds_accepted": 1}]}], "barrier": {"range_over_the_methods_kJ_per_mol": 13.2, "that_range_as_percent_of_ωB97M-V's_barrier": 17, "by_ωB97M-V_it_runs": "from the separate reactants to saddle 3", "its_parts_by_ωB97M-V_kJ_per_mol": {"energy_in_a_vacuum": -32.2, "the_continuum": 36.8, "zero_point_energy": 9.2, "thermal_enthalpy": -6.3, "minus_T_times_entropy": 68.0}, "the_same_rise_by_the_structures'_B3LYP-D4_kJ_per_mol": 69.4}, "rates": [{"celsius": 25, "barrier_by_ωB97M-V_kJ_per_mol": 75.5, "log10_of_the_rate_per_second_with_1_mol_per_L_of_etchant": {"ωB97M-V": -0.4, "PBE0-D3(BJ)": -0.1, "r²SCAN-D4": 0.5, "LC-ωPBE-D3(BJ)": -0.9, "CCSD(T)": -1.8, "ωB97M-V in C-PCM": -0.8}, "log10_of_the_dilute_rate_constant_from_the_separate_reactants_by_ωB97M-V_L_per_mol_s": -0.4}, {"celsius": 80, "barrier_by_ωB97M-V_kJ_per_mol": 87.3, "log10_of_the_rate_per_second_with_1_mol_per_L_of_etchant": {"ωB97M-V": -0.1, "PBE0-D3(BJ)": 0.2, "r²SCAN-D4": 0.8, "LC-ωPBE-D3(BJ)": -0.4, "CCSD(T)": -1.2, "ωB97M-V in C-PCM": -0.4}}, {"celsius": 160, "barrier_by_ωB97M-V_kJ_per_mol": 104.4, "log10_of_the_rate_per_second_with_1_mol_per_L_of_etchant": {"ωB97M-V": 0.4, "PBE0-D3(BJ)": 0.6, "r²SCAN-D4": 1.0, "LC-ωPBE-D3(BJ)": 0.1, "CCSD(T)": -0.5, "ωB97M-V in C-PCM": 0.1}}], "another_path": {"mechanism": "associative: the centre takes a new group, and the bond breaks afterwards", "points": ["the reactants' complex", "saddle 1", "intermediate 1", {"point": "saddle 4", "what": "Between the two ends of its descents, B6–O5 breaks, H20 moves from O9 to O5 and H23 moves from O11 to O10.", "unstable_mode_per_cm": "533i", "that_mode_mostly_changes": ["O9–H20", "O5–H20"], "free_energy_at_25_C_kJ_per_mol": {"ωB97M-V": 77.2, "PBE0-D3(BJ)": 68.3, "r²SCAN-D4": 64.3, "LC-ωPBE-D3(BJ)": 73.2, "CCSD(T)": 86.8, "ωB97M-V in C-PCM": 81.6}, "energy_without_thermal_terms_by_ωB97M-V_kJ_per_mol": 11.3, "centre": "B6", "centre's_charge": 0.91, "centre's_neighbours": [{"atoms": "B6–O5", "group": "OH(Si), which leaves", "length_ang": 1.591, "bond_order": 0.57, "charge": -0.83, "hydrogen_bonds_accepted": 0}, {"atoms": "B6–O7", "group": "OH", "length_ang": 1.429, "bond_order": 0.88, "charge": -0.8, "hydrogen_bonds_accepted": 0, "angle_from_the_leaving_atom": 107}, {"atoms": "B6–O8", "group": "OH", "length_ang": 1.45, "bond_order": 0.83, "charge": -0.77, "hydrogen_bonds_accepted": 1, "angle_from_the_leaving_atom": 108}, {"atoms": "B6–O11", "group": "OH", "length_ang": 1.473, "bond_order": 0.75, "charge": -0.71, "hydrogen_bonds_accepted": 1, "angle_from_the_leaving_atom": 105}], "other_changing_bonds": [{"atoms": "O5–H20", "length_ang": 1.202, "bond_order": 0.41}, {"atoms": "O9–H20", "length_ang": 1.212, "bond_order": 0.41}, {"atoms": "O10–H23", "length_ang": 1.077, "bond_order": 0.57}, {"atoms": "O11–H23", "length_ang": 1.393, "bond_order": 0.26}]}, "the products' complex"], "barrier_at_25_C_kJ_per_mol": {"ωB97M-V": 77.2, "PBE0-D3(BJ)": 68.3, "r²SCAN-D4": 64.3, "LC-ωPBE-D3(BJ)": 73.2, "CCSD(T)": 86.8, "ωB97M-V in C-PCM": 81.6}}, "net_reaction": {"about": "That bond's reaction with the neutral reagent, between separate molecules in the continuum with no explicit water, each at 1 mol/L but for water, which is pure. Against eight measured equilibria, ωB97M-V's net reactions are 28 kJ/mol (109%) too favourable for the four in which HF replaces a borate's OH, and 6 (47%) off on average for the rest.", "smiles": "O + OB(O)O[Si](O)(O)O >> OB(O)O + O[Si](O)(O)O", "free_energy_at_25_C_kJ_per_mol": {"ωB97M-V": -10.5, "PBE0-D3(BJ)": -11.5, "r²SCAN-D4": -11.2, "LC-ωPBE-D3(BJ)": -10.7, "CCSD(T)": -9.6, "ωB97M-V in C-PCM": -9.5}, "energy_without_thermal_terms_by_ωB97M-V_kJ_per_mol": 4.2}, "other_saddles_or_held_points": {"about": "These are the structures' own B3LYP-D4 energies, with no thermal terms, above the reactants' complex. None is on the paths above.", "list": [{"between": ["the products' complex", "an adduct"], "is_a_saddle": true, "energy_kJ_per_mol": 56.1, "changing_bonds_ang": ["O–B 1.77"]}, {"between": ["intermediate 1", "an adduct"], "is_a_saddle": true, "energy_kJ_per_mol": 56.3, "changing_bonds_ang": ["O–H 1.20", "O–H 1.37", "O–H 1.21", "O–H 1.09"]}, {"between": ["intermediate 1", "an adduct"], "is_a_saddle": true, "energy_kJ_per_mol": 78.0, "changing_bonds_ang": ["O–H 2.60"]}]}, "starts_in_the_search": 8942, "series": ["B–OSi(OH)₃, with OH or F on the centre, in which what changes is the number of F groups on the centre", "B(OH)₂ bound to a bridge, in which what changes is the group that leaves", "B(OH)₂–OSi(OH)₃ with each etchant"], "structures_ang": {"the separate cluster": ["O 2.422 1.452 0.560", "B 1.533 0.458 0.258", "O 1.956 -0.838 0.142", "O 0.203 0.745 0.060", "Si -1.135 -0.137 -0.262", "O -1.400 -1.011 1.094", "O -0.992 -1.056 -1.603", "O -2.360 0.864 -0.652", "H 2.009 2.328 0.617", "H 2.907 -0.954 0.293", "H -2.158 -1.614 1.121", "H -0.351 -1.783 -1.606", "H -2.633 1.546 -0.021"], "the reactants' complex": ["O -0.872 2.240 0.349", "Si 0.697 1.890 0.714", "O 0.900 1.319 2.218", "O 1.535 3.275 0.550", "O 1.076 0.807 -0.432", "B 1.584 -0.407 -0.789", "O 1.477 -0.747 -2.115", "O 2.155 -1.213 0.165", "O -1.893 -1.691 0.678", "O -2.270 0.324 -0.817", "O -1.083 -0.087 -3.038", "O 0.307 -1.317 2.271", "H -1.362 2.879 0.889", "H 0.656 0.373 2.388", "H 2.433 3.338 0.911", "H 1.834 -1.617 -2.351", "H 2.516 -2.049 -0.167", "H -0.164 -0.366 -2.825", "H -2.665 -1.888 1.231", "H -1.136 -1.569 1.305", "H -1.794 1.098 -0.389", "H -2.123 -0.498 -0.199", "H -1.807 0.138 -1.722", "H -1.467 -0.818 -3.549", "H 0.418 -1.874 3.058", "H 1.046 -1.543 1.667"], "saddle 1": ["O 3.356 -0.455 0.697", "Si 1.825 -0.434 0.132", "O 1.660 0.433 -1.253", "O 1.308 -1.951 -0.236", "O 0.964 0.305 1.261", "B -0.237 0.466 1.946", "O -0.220 0.806 3.290", "O -1.324 -0.325 1.524", "O -2.060 -0.309 -0.954", "O -0.797 -2.261 -1.983", "O -0.682 1.785 -1.561", "O -0.717 2.253 1.163", "H 4.046 -0.902 0.185", "H 2.122 0.149 -2.057", "H 1.440 -2.670 0.401", "H 0.606 1.237 3.554", "H -2.072 -0.298 2.141", "H -1.597 -1.122 -1.399", "H -0.769 2.214 0.180", "H -1.816 -0.343 0.034", "H -0.014 -2.294 -1.385", "H -1.246 -3.115 -1.881", "H 0.226 1.403 -1.619", "H -0.807 2.362 -2.331", "H -1.599 0.528 -1.305", "H -1.598 2.536 1.457"], "intermediate 1": ["O 3.255 -0.961 0.730", "Si 1.736 -0.669 0.204", "O 1.715 0.185 -1.204", "O 1.093 -2.137 -0.158", "O 0.917 0.186 1.275", "B -0.340 0.570 1.832", "O -0.373 0.755 3.238", "O -1.433 -0.274 1.388", "O -2.064 -0.193 -1.067", "O -0.962 -2.304 -1.978", "O -0.433 1.818 -1.452", "O -0.576 2.063 1.182", "H 3.760 -0.240 1.137", "H 2.204 -0.149 -1.972", "H 1.092 -2.840 0.509", "H 0.415 1.213 3.563", "H -2.203 -0.213 1.973", "H -1.529 0.601 -1.378", "H -0.558 2.082 0.177", "H -1.645 -1.034 -1.498", "H -0.168 -2.344 -1.393", "H -0.618 -2.220 -2.881", "H 0.429 1.343 -1.546", "H -0.445 2.543 -2.095", "H -1.857 -0.251 -0.051", "H -1.414 2.469 1.465"], "saddle 2": ["O -2.307 -2.460 -0.054", "Si -0.733 -2.099 0.174", "O -0.188 -2.957 1.444", "O 0.209 -2.460 -1.091", "O -0.583 -0.473 0.541", "B -1.116 0.697 -0.305", "O -1.711 1.696 0.508", "O -1.879 0.083 -1.341", "O 0.808 0.329 2.353", "O 1.509 -0.375 -2.288", "O 0.124 1.385 -0.911", "O 1.619 2.503 0.967", "H -2.772 -1.843 -0.646", "H -0.741 -3.042 2.236", "H 0.700 -1.742 -1.560", "H -2.513 1.372 0.940", "H -2.409 0.720 -1.838", "H 0.084 -0.136 1.421", "H 1.214 1.152 1.972", "H 1.542 -0.280 2.544", "H 1.397 -0.315 -3.252", "H 2.469 -0.364 -2.137", "H 0.694 0.767 -1.465", "H 0.713 1.850 -0.242", "H 1.309 3.372 1.273", "H 2.561 2.619 0.758"], "intermediate 2": ["O -1.019 2.482 0.131", "Si -0.820 1.677 -1.260", "O -2.235 1.489 -2.035", "O 0.156 2.408 -2.336", "O -0.195 0.151 -0.924", "B 1.251 -0.173 -0.471", "O 1.737 -1.337 -1.114", "O 1.950 1.061 -0.607", "O -1.657 -1.797 -0.741", "O -0.263 -2.750 1.398", "O 0.159 1.459 2.372", "O 1.153 -0.556 1.013", "H -0.595 2.159 0.964", "H -3.054 1.406 -1.524", "H 1.101 2.312 -2.120", "H 1.841 -1.202 -2.067", "H 2.907 0.955 -0.519", "H -1.246 -2.298 0.008", "H -0.869 -0.723 -0.887", "H -1.599 -2.374 -1.520", "H -0.730 -2.811 2.248", "H 0.243 -3.575 1.319", "H 0.821 2.030 2.796", "H -0.471 1.225 3.074", "H 0.794 0.183 1.596", "H 0.639 -1.401 1.205"], "saddle 3": ["O 2.017 -1.071 1.323", "Si 2.091 0.429 0.663", "O 3.165 0.552 -0.557", "O 2.501 1.460 1.853", "O 0.588 0.701 0.062", "B -0.109 -0.013 -1.583", "O -0.674 1.101 -2.164", "O -1.098 -0.919 -1.025", "O -1.363 1.523 1.515", "O -0.176 -2.568 0.607", "O 1.028 -0.599 -2.125", "O -3.231 0.197 -0.068", "H 2.810 -1.484 1.700", "H 2.840 0.208 -1.410", "H 2.722 2.379 1.635", "H -0.046 1.610 -2.696", "H -1.954 -0.491 -0.679", "H -2.140 1.163 1.030", "H -1.474 2.487 1.506", "H -0.158 1.062 0.659", "H -0.766 -2.703 1.366", "H 0.629 -2.123 0.968", "H -0.744 -1.633 -0.326", "H 1.150 -1.533 -1.897", "H -3.846 -0.421 0.361", "H -3.761 0.688 -0.717"], "the products' complex": ["O 0.386 -1.557 -1.160", "Si 1.556 -1.433 -0.006", "O 2.863 -0.589 -0.450", "O 2.143 -2.897 0.404", "O 0.797 -0.633 1.216", "B -2.620 -0.938 0.578", "O -3.902 -0.647 0.948", "O -2.171 -0.679 -0.690", "O -1.566 2.070 -0.702", "O 0.489 1.957 0.770", "O 2.644 2.160 -0.690", "O -1.754 -1.480 1.506", "H 0.534 -2.092 -1.955", "H 2.814 0.388 -0.573", "H 1.527 -3.625 0.571", "H -4.441 -0.287 0.227", "H -1.261 -1.015 -0.878", "H -0.348 2.029 0.148", "H -1.373 2.410 -1.590", "H -1.848 1.136 -0.830", "H 1.307 2.160 0.209", "H 0.580 0.985 1.024", "H 2.519 2.492 -1.595", "H 3.384 2.673 -0.323", "H -0.109 -0.955 1.460", "H -2.148 -1.632 2.379"], "saddle 4": ["O 1.812 -0.883 1.133", "Si 1.968 0.377 0.087", "O 2.894 0.051 -1.205", "O 2.547 1.614 0.967", "O 0.427 0.650 -0.441", "B -0.282 0.111 -1.759", "O -1.323 1.035 -2.082", "O 0.734 -0.090 -2.773", "O -1.161 1.557 1.134", "O -0.554 -2.061 0.923", "O -0.859 -1.185 -1.363", "O -2.228 -0.587 2.337", "H 2.558 -1.197 1.666", "H 2.330 -0.102 -2.006", "H 2.843 2.424 0.523", "H -0.980 1.912 -2.306", "H 0.755 0.637 -3.412", "H -1.627 0.804 1.596", "H -1.843 2.062 0.658", "H -0.374 1.103 0.332", "H -1.205 -1.566 1.511", "H 0.359 -1.724 1.155", "H -0.718 -1.716 -0.083", "H -0.777 -1.851 -2.061", "H -3.168 -0.764 2.166", "H -2.129 -0.612 3.304"]}, "run_times": ["search by a learned potential (OrbMol-v2) plus a model of solvation (26 atoms): 970 s on 32 vCPUs (AMD EPYC).", "convergence of saddles, with the descents to their ends, by B3LYP-D4 in C-PCM water, in PySCF, 8 runs (26 atoms): 289 to 2,032 s each on 8 vCPUs (AMD EPYC, Intel Xeon).", "relaxation of the lowest candidates by B3LYP-D4 in C-PCM water, in PySCF, 4 runs (26 atoms): 335 to 436 s each on 8 vCPUs (AMD EPYC, Intel Xeon).", "vibrations by B3LYP-D4 in C-PCM water, in PySCF, 9 runs (13 to 26 atoms): 165 to 1,143 s each on 16 vCPUs (AMD EPYC, Intel Xeon).", "search by a learned potential (OrbMol-v2) plus a model of solvation, 2 runs (13 atoms): 172 to 310 s each on 16 vCPUs (AMD EPYC).", "relaxation of the lowest candidates by B3LYP-D4 in C-PCM water, in PySCF, 5 runs (3 to 13 atoms): 17 to 233 s each on 4 vCPUs (AMD EPYC).", "vibrations by B3LYP-D4 in C-PCM water, in PySCF, 4 runs (3 to 13 atoms): 7 to 149 s each on 4 vCPUs (AMD EPYC, Intel Xeon).", "search by a learned potential (OrbMol-v2) plus a model of solvation, 3 runs (3 to 9 atoms): 10 to 208 s each on 4 vCPUs (AMD EPYC).", "def2-TZVPD single points in PySCF, in four functionals in SMD water, and in ωB97M-V also in C-PCM and a vacuum, 13 runs (3 to 26 atoms): 18 to 971 s each on 4 vCPUs (AMD EPYC, Intel Xeon)."]}